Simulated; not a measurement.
{"title": "Selective deposition: binding and first reactions of Mo(CO)₆ [hexacarbonylmolybdenum] on amorphous InGaZnO₄ with 6.9 OH per nm²", "notation": "A star marks what is bound to the surface. CO is carbonyl.", "series": [{"series": "Selective deposition: Mo(CO)₆ [hexacarbonylmolybdenum] on each surface", "what_changes": "the surface"}, {"series": "Selective deposition: each precursor on amorphous InGaZnO₄ with 6.9 OH per nm²", "what_changes": "the precursor"}], "method": {"slab": "The slab was cut from a glass that the learned potential PET-MAD-S 1.6 quenched from the melt, and that r²SCAN+rVV10 relaxed to zero stress. Its lower part is held, and carries three split water molecules. That potential placed the water, and annealed the slab, and r²SCAN+rVV10 then chose among several forms. For this record DFT relaxed all but the 49 held atoms of the slab's 105 (Ga₁₂In₁₂Zn₁₂H₁₄O₅₅), in a periodic cell of 10.83 by 10.76 Å at 88° (1.16 nm²) that is 32.5 Å high.", "dft": "Plane-wave PAW DFT, with a cutoff of 540 eV (around which the plane waves fade out), the Γ point alone, Gaussian smearing of 0.01 eV and a dipole correction. Each gas is one molecule in a box, at the same cutoff. Structures were converged on r²SCAN+rVV10's own forces, to 0.03 eV/Å unless a doubt says otherwise, by our optimiser, in which a learned potential only chooses the next point. Each energy is then a single point with a search for lower electronic states, magnetic ones included. The values in HSE06-D3(BJ), optB88-vdW, rev-vdW-DF2 and ωB97M-V are such single points on r²SCAN+rVV10's structures, and not those methods' own minima or saddles.", "search_for_poses": "Poses of the whole molecule were proposed by the learned potential PET-MAD-S 1.6.0 and another learned potential, from 240 starts and by brief heating. DFT relaxed 7 of the lowest. The bound state is the lowest that stayed whole, of those and of the reactions' own starts, and a lower one may exist.", "search_for_reactions": "The sorts of reaction were chosen by rule, from the molecule's groups and the face's sites. Each was searched with the potential PET-MAD (PET-MAD-S 1.6, learned from r²SCAN without spin), with D3(BJ) added, from many docked starts at a few sites of each kind and from the lowest poses, by climbing from half-made bonds and by driving them. A second search with a learned potential proposed further paths. DFT followed the likeliest paths of the likeliest sorts, going by their tops and by how firmly their products are held. A product is its own path's, and a lower one may lie at another site. A saddle has a negative curvature in DFT, and was followed down on both sides. No barrier was searched for between the gas, the bound state and a path's own start. A lower path, or another reaction altogether, may exist.", "warnings": "The optimiser's points go through the program's interface for dynamics, which can warn of a trajectory's energy whenever the search jumps to an unrelated structure. A real change of electronic state at a given structure shows against its single point, and is then listed as a doubt.", "states": "All of these are r²SCAN+rVV10's, unless a key names another method. An atom's number is its place in the cell, and a bonded neighbour is any atom within about 1.3 times the sum of the covalent radii, which at a saddle can be a mere contact. Energies count from the surface before the step, with any arriving gas far away. An imaginary wavenumber is from DFT's curvature along a direction that the optimiser's model gave, so its size is a lower limit. A slab's gap and edges are those of the whole thin slab at its k-points, surface states and underside included, so they aren't the material's own. Where a molecule has no bound empty level, its LUMO is a state of its box. The dipole is the whole cell's, and is positive where its positive end is on top. Lists of vibrations hold the other atoms still, and so can give a smaller imaginary one. Positions are those of the molecule and the atoms that hold it, with the vacuum along +z."}, "known_errors": ["This method's transition states missed our check against measurements: r²SCAN+rVV10 put 18 of 19, mostly of small molecules on silicon and metals, lower against the gas than experiments do, and was off by 0.38 eV on average (76% of their mean size, or 3.7 decades in a rate at 250 °C), and rev-vdW-DF2 by 0.30 eV (59%). A second check judged r²SCAN+rVV10's mean errors by pass marks that we fixed beforehand. Its measurements are mostly of small molecules, and its desorptions mostly of weakly bound ones, near 200 K. The 55 free-energy barriers to desorption from metals were 22% off, mostly too high, which passes, but is no better than guessing one value for all (rev-vdW-DF2 was 30% off, mostly too low, and misses). Without Au and Ag r²SCAN+rVV10's error is 32%, which would miss. The 31 on bare oxides and graphite were 18% off, which passes (rev-vdW-DF2 was 29% off, and misses). The 20 prefactors of desorption were 1.5 decades off, mostly too high, which only just passes, but is no better than guessing one value for all. The 16 free-energy barriers to a first reaction on metals were 26% off, mostly too low, which misses (rev-vdW-DF2 was 26% off, mostly too low, and misses). The 14 free-energy barriers to a layer's decomposition on metals were 51% off, mostly too high, which misses, and is no better than guessing one value for all (rev-vdW-DF2 was 50% off, and misses). The worst was four times too high, in a perfect layer that left its fragments no free site, and 3 more layers gave no value. The 10 chances that a precursor reacts at a collision were 4.2 decades off, too high in 8, which misses, and is no better than guessing one value for all (rev-vdW-DF2 was 4.0 decades off, too high in 8, and misses). About half of those references are our estimates from the dose that saturates a face, whereas the calculation is for its best site. The 12 chances that H₂ or CH₄ reacts at a collision with a metal were 1.6 decades off, too high in 12, which passes (rev-vdW-DF2 was 1.0 decades off, too high in 10, and passes). The 43 full layers' densities were 27% off, which misses. On metals the outcome was right for 42 of 43 molecules that react on heating, and 18 of 27 that leave whole, which misses. Another 5 of its slowest cases hadn't ended. No rate was checked for a precursor of Mo, Ru or Hf, on a native oxide, or for any precursor on a layer.", "In r²SCAN+rVV10, 39 bound states moved by 0.02 eV on average (1% of the binding), and by 0.2 eV at most. The tops of 34 fastest reactions moved by 0.11 eV (11% of the barrier): four were lower by 0.1 to 0.5 eV, and three were higher, the worst by 0.8 and 1.2 eV. Once a slower reaction's top fell by 0.5 eV, which made it the fastest. Both searches share their potentials and their rules for sites, so they can miss the same path.", "Outside the rates, energies are electronic ones, extrapolated to no smearing, with no zero-point, thermal or entropy terms and no spin–orbit coupling. They hold for this slab and coverage, and the slab's size wasn't varied for this case.", "The face is one ideal slab, without steps, defects or impurities other than any that its description names, and it carries one such molecule in each cell.", "These are calculated steps on ideal slabs, and no forecast of whether or where a film grows, even where the methods agree. A rule that we built on such steps called 22 of 50 published cases of selective deposition rightly (44%), where always saying “no selectivity” gets 25.", "The InGaZnO₄ slab isn't in its lowest form. The values here count from the slab as it was prepared, unless they say otherwise."], "doubts": ["This is one patch of 1.2 nm² of one glass, whose sites differ from each other and from other patches'."], "binding": {"value": {"quantity": "adsorption energy, which is negative where it binds. With its sign turned it's the barrier to desorption, if none lies in the way of adsorption", "eV": {"r²SCAN+rVV10": -0.75, "HSE06-D3(BJ)": -0.84, "optB88-vdW": -0.91, "rev-vdW-DF2": -0.62, "ωB97M-V": -0.77}, "agreement": "The slab's 5 methods with dispersion agree on the sign, and span 0.29 eV, or 39% of r²SCAN+rVV10's value."}, "relaxed_poses_above_the_lowest_in_r²SCAN+rVV10_eV": "0.00, 0.00, 0.04, 0.08, 0.08, 0.09, 0.12. These are the relaxations' own energies, before any search for a lower magnetic state.", "held_by": "2 hydrogen bonds between its O and the face's H", "shortest_distances_Å": {"its O to the face's H": 2.16}, "states": {"the surface alone": {"bonded_neighbours_Å": {"H96": "O82 0.96", "H101": "O100 0.97"}, "bader_charges_e": {"H96": 0.6, "H101": 0.59}, "gap_eV": {"r²SCAN+rVV10": 1.91, "HSE06-D3(BJ)": 3.06}, "band_edges_from_the_vacuum_eV": {"r²SCAN+rVV10": {"highest_filled": -5.87, "lowest_empty": -3.96}, "HSE06-D3(BJ)": {"highest_filled": -6.7, "lowest_empty": -3.64}}, "dipole_e_Å": -0.32}, "the free molecule": {"bonded_neighbours_Å": {"Mo106": "C115 2.05, C107 2.05, C113 2.05, C111 2.05, C109 2.05, C117 2.05", "O108": "C107 1.14", "O110": "C109 1.14"}, "bader_charges_e": {"Mo106": 1.45, "O108": -1.18, "O110": -1.18}, "homo_lumo_gap_eV": {"r²SCAN+rVV10": 3.91, "HSE06-D3(BJ)": 4.64}}, "the bound molecule": {"bonded_neighbours_Å": {"H96": "O82 0.96", "H101": "O100 0.96", "Mo106": "C109 2.04, C107 2.04, C111 2.05, C113 2.06, C115 2.06, C117 2.07", "O108": "C107 1.15", "O110": "C109 1.15"}, "bader_charges_e": {"H96": 0.61, "H101": 0.58, "Mo106": 1.46, "O108": -1.2, "O110": -1.21, "sum over the atoms from the gas": -0.03}, "gap_eV": {"r²SCAN+rVV10": 1.99, "HSE06-D3(BJ)": 2.87}, "dipole_e_Å": -0.51}}, "vibrations": {"method": "r²SCAN+rVV10, harmonic, with imaginary wavenumbers written as negative", "moving_atoms": "C6HMoO6", "zero_point_energy_less_the_reactants_eV": 0.02, "wavenumbers_per_cm": [3711, 2158, 2075, 2058, 2025, 2013, 2005, 753, 623, 620, 614, 531, 530, 526, 487, 482, 482, 437, 426, 416, 411, 391, 389, 377, 346, 343, 341, 117, 106, 102, 93, 89, 81, 79, 68, 64, 52, 44, 39, 31, 25, 20]}, "positions_Å": "O82 1.03 4.34 17.15; H96 0.68 4.46 18.03; O100 1.63 11.54 17.10; H101 2.23 11.36 17.83; Mo106 4.27 6.93 19.60; C107 2.41 6.11 19.74; O108 1.37 5.64 19.84; C109 3.49 8.78 19.27; O110 3.09 9.84 19.10; C111 4.36 6.52 17.59; O112 4.42 6.23 16.49; C113 4.26 7.26 21.63; O114 4.25 7.43 22.76; C115 5.17 5.10 19.89; O116 5.67 4.08 20.02; C117 6.15 7.80 19.47; O118 7.17 8.31 19.42"}, "reactions": [{"sort": "loss of its CO to the gas", "equation": "Mo(CO)₆ → Mo(CO)₅* + CO", "reacting_bonds": {"where_the_path's_search_began": "at an OH bonded to one Ga", "bonds_to_form": ["Mo106–O66"], "bonds_to_break": ["Mo106–C109"]}, "outcome": "One saddle was found on the path.", "values": [{"quantity": "barrier, from the bound molecule to the highest saddle", "eV": {"r²SCAN+rVV10": 1.05, "HSE06-D3(BJ)": 1.17, "optB88-vdW": 1.14, "rev-vdW-DF2": 1.18, "ωB97M-V": 1.13}, "agreement": "The slab's 5 methods with dispersion span 0.13 eV, or 12% of r²SCAN+rVV10's value."}, {"quantity": "energy of the highest saddle, from the reactants apart", "eV": {"r²SCAN+rVV10": 0.3, "HSE06-D3(BJ)": 0.33, "optB88-vdW": 0.23, "rev-vdW-DF2": 0.56, "ωB97M-V": 0.36}, "agreement": "The slab's 5 methods with dispersion agree on the sign, and span 0.33 eV, or 110% of r²SCAN+rVV10's value."}, {"quantity": "reaction energy with all the products on the surface, from the reactants apart", "eV": {"r²SCAN+rVV10": -0.19, "HSE06-D3(BJ)": -0.24, "optB88-vdW": -0.22, "rev-vdW-DF2": 0.14, "ωB97M-V": -0.29}, "agreement": "The slab's 5 methods with dispersion disagree on the sign, and span 0.43 eV, or 226% of r²SCAN+rVV10's value."}, {"quantity": "reaction energy with the by-product in the gas, from the reactants apart", "eV": {"r²SCAN+rVV10": 0.01, "HSE06-D3(BJ)": -0.03, "optB88-vdW": -0.01, "rev-vdW-DF2": 0.28, "ωB97M-V": -0.08}, "agreement": "The slab's 5 methods with dispersion disagree on the sign, and span 0.36 eV."}, {"quantity": "desorption energy of the by-product, which includes the surface's relaxation afterwards, with no barrier searched for", "eV": {"r²SCAN+rVV10": 0.2, "HSE06-D3(BJ)": 0.21, "optB88-vdW": 0.22, "rev-vdW-DF2": 0.14, "ωB97M-V": 0.2}, "agreement": "The slab's 5 methods with dispersion agree on the sign, and span 0.08 eV, or 40% of r²SCAN+rVV10's value."}], "states": [{"state": "the path's start", "is": "a minimum", "energy_eV": -0.71, "lengths_Å": {"Mo106–O66": 4.3, "Mo106–C109": 2.05}, "bonded_neighbours_Å": {"O66": "H102 0.97, Ga81 1.79", "Mo106": "C109 2.05, C107 2.05, C113 2.05, C115 2.06, C111 2.06, C117 2.06", "C109": "O110 1.14, Mo106 2.05"}, "bader_charges_e": {"O66": -1.24, "Mo106": 1.46, "C109": 0.94, "sum over the atoms from the gas": -0.03}, "gap_eV": {"r²SCAN+rVV10": 1.96, "HSE06-D3(BJ)": 3.11}, "dipole_e_Å": -0.34}, {"state": "the saddle", "is": "a saddle", "energy_eV": 0.3, "lengths_Å": {"Mo106–O66": 2.63, "Mo106–C109": 2.64}, "angles_deg": {"C109–Mo106–O66": 64}, "imaginary_wavenumber_per_cm": 130, "bonded_neighbours_Å": {"O66": "H102 0.98, Ga81 1.81", "Mo106": "C115 1.94, C107 2.04, C113 2.04, C111 2.07, C117 2.07, C109 2.64", "C109": "O110 1.14, Mo106 2.64"}, "bader_charges_e": {"O66": -1.25, "Mo106": 1.48, "C109": 1.09}, "gap_eV": {"r²SCAN+rVV10": 1.58, "HSE06-D3(BJ)": 2.23}, "dipole_e_Å": -0.56}, {"state": "the path's end", "is": "a minimum", "energy_eV": -0.19, "lengths_Å": {"Mo106–O66": 2.27, "Mo106–C109": 4.25}, "bonded_neighbours_Å": {"O66": "H102 0.99, Ga81 1.82, Mo106 2.27", "Mo106": "C115 1.95, C117 2.03, C113 2.05, C111 2.05, C107 2.07, O66 2.27", "C109": "O110 1.13"}, "bader_charges_e": {"O66": -1.27, "Mo106": 1.5, "C109": 1.21}, "gap_eV": {"r²SCAN+rVV10": 1.64, "HSE06-D3(BJ)": 2.33}, "dipole_e_Å": -0.58}, {"state": "the surface after the step", "is": "a minimum", "lengths_Å": {"Mo106–O66": 2.27}, "bonded_neighbours_Å": {"O66": "H102 0.99, Ga81 1.82, Mo106 2.27", "Mo106": "C115 1.96, C117 2.03, C111 2.05, C113 2.05, C107 2.06, O66 2.27"}, "bader_charges_e": {"O66": -1.27, "Mo106": 1.49}, "gap_eV": {"r²SCAN+rVV10": 1.53, "HSE06-D3(BJ)": 2.22}, "band_edges_from_the_vacuum_eV": {"r²SCAN+rVV10": {"highest_filled": -5.9, "lowest_empty": -4.38}, "HSE06-D3(BJ)": {"highest_filled": -6.26, "lowest_empty": -4.05}}, "dipole_e_Å": -0.6}, {"state": "the leaving gas", "is": "a molecule of CO", "bonded_neighbours_Å": {"C109": "O110 1.13"}, "bader_charges_e": {"C109": 1.21}, "homo_lumo_gap_eV": {"r²SCAN+rVV10": 7.82, "HSE06-D3(BJ)": 9.19}}], "vibrations_at_its_top": {"method": "r²SCAN+rVV10, harmonic, with imaginary wavenumbers written as negative", "moving_atoms": "C6MoO6", "zero_point_energy_less_the_reactants_eV": -0.02, "wavenumbers_per_cm": [2131, 2070, 2052, 2019, 1988, 1952, 634, 616, 606, 561, 549, 537, 500, 481, 417, 412, 405, 398, 368, 365, 341, 285, 212, 118, 108, 99, 98, 96, 92, 84, 73, 69, 67, 57, 39, 36, 33, 25, -115]}, "positions_Å": {"the saddle": "O66 7.29 6.55 17.86; Ga81 8.55 6.44 16.57; H102 6.87 7.43 17.79; Mo106 5.77 4.65 18.84; C107 6.43 3.98 20.65; O108 6.72 3.60 21.69; C109 8.33 4.08 18.58; O110 9.07 3.25 18.81; C111 5.28 6.41 19.81; O112 4.90 7.33 20.38; C113 6.01 2.75 18.13; O114 6.06 1.62 17.90; C115 4.03 4.00 19.38; O116 2.98 3.60 19.69; C117 4.97 5.55 17.16; O118 4.50 6.15 16.31", "the surface after the step": "O66 7.37 6.61 17.95; Ga81 8.57 6.43 16.59; H102 6.99 7.52 17.85; Mo106 5.60 5.37 18.63; C107 6.42 5.14 20.50; O108 6.84 5.01 21.56; C111 4.64 7.06 19.28; O112 4.04 7.96 19.64; C113 6.50 3.59 18.13; O114 6.99 2.57 17.98; C115 4.00 4.39 19.21; O116 3.04 3.83 19.54; C117 4.80 5.85 16.83; O118 4.34 6.24 15.85"}}], "rates": {"about": "Rates are by transition-state theory, from each named method's energies on r²SCAN+rVV10's structures, with a value for each temperature. The spread is the range of the methods' logarithms. rev-vdW-DF2 and optB88-vdW are close kin, so their agreement shows little. Gases are ideal, with their translation, rigid rotation, symmetry number and spin. Calculated vibrations are r²SCAN+rVV10's harmonic ones, of the whole molecule and of the surface's light atoms that it engages. A small imaginary one counts as real, and any under 50 cm⁻¹ is raised to that. Every site is taken to cover 0.2 nm², to match the calculated one, to ignore its neighbours and to trap each molecule that strikes it while it's empty. Desorption follows from that by detailed balance. “At once” marks a constant over kT/h, about 10¹³ s⁻¹, where this theory fails and no spread is given. A reaction's rate is how fast an unreacted site is converted for good, if that were its only reaction. A product can fall back until its by-product leaves, or until a further step uses it up, which is assumed to take a second. Only the time that a site spends unreacted is counted, so a rate can exceed that step's. The rate includes the wait for a molecule, so it can't exceed the collisions, and methods that all reach that limit may still differ on the barrier. Tunnelling, other conformers and a weakly bound molecule's free gliding are left out, so the spread isn't the whole error. These are single steps on an ideal face, and not rates of growth.", "celsius": [150, 250, 350, 450], "gas_pressure_Pa": 10, "log10_collisions_with_a_site_per_second": [4.2, 4.2, 4.1, 4.1], "the_whole_molecule": {"vibrations": "calculated", "entropy_of_adsorption_J_per_mol_K_at_250_C_and_1_bar": -174, "desorption": {"log10_prefactor_per_second_at_250_C": 17.0, "arrhenius_activation_energy_eV_at_250_C": {"r²SCAN+rVV10": 0.64, "rev-vdW-DF2": 0.51, "optB88-vdW": 0.8, "HSE06-D3(BJ)": 0.73, "ωB97M-V": 0.66}, "log10_rate_constant_per_second": {"r²SCAN+rVV10": [9.3, 10.8, 11.8, 12.5], "rev-vdW-DF2": [10.9, 12.1, 12.9, "at once"], "optB88-vdW": [7.5, 9.3, 10.5, 11.4], "HSE06-D3(BJ)": [8.3, 10.0, 11.1, 11.9], "ωB97M-V": [9.1, 10.6, 11.6, 12.4], "spread": [3.4, 2.8, 2.4, null]}}, "log10_share_of_sites_taken_if_it_did_not_react": {"r²SCAN+rVV10": [-5.1, -6.7, -7.7, -8.4], "rev-vdW-DF2": [-6.7, -8.0, -8.8, -9.3], "optB88-vdW": [-3.3, -5.2, -6.4, -7.3], "HSE06-D3(BJ)": [-4.1, -5.8, -7.0, -7.8], "ωB97M-V": [-4.9, -6.5, -7.5, -8.3], "spread": [3.4, 2.8, 2.4, 2.0]}}, "reactions": [{"equation": "Mo(CO)₆ → Mo(CO)₅* + CO", "vibrations": "calculated", "over_its_transition_state_from_the_bound_molecule": {"log10_prefactor_per_second_at_250_C": 12.9, "arrhenius_activation_energy_eV_at_250_C": {"r²SCAN+rVV10": 1.04, "rev-vdW-DF2": 1.16, "optB88-vdW": 1.12, "HSE06-D3(BJ)": 1.16, "ωB97M-V": 1.11}, "log10_rate_constant_per_second": {"r²SCAN+rVV10": [0.6, 2.9, 4.5, 5.7], "rev-vdW-DF2": [-0.9, 1.7, 3.5, 4.8], "optB88-vdW": [-0.5, 2.1, 3.8, 5.1], "HSE06-D3(BJ)": [-0.8, 1.8, 3.6, 4.9], "ωB97M-V": [-0.3, 2.2, 3.9, 5.2], "spread": [1.5, 1.2, 1.0, 0.9]}}, "log10_reverse_rate_constant_per_second": {"r²SCAN+rVV10": [6.3, 7.4, 8.1, 8.7], "rev-vdW-DF2": [7.1, 8.1, 8.7, 9.2], "optB88-vdW": [6.7, 7.7, 8.4, 8.9], "HSE06-D3(BJ)": [5.3, 6.6, 7.5, 8.1], "ωB97M-V": [4.4, 5.9, 6.9, 7.6], "spread": [2.7, 2.2, 1.8, 1.6]}, "desorption_of_its_by_product": {"log10_rate_constant_per_second": {"r²SCAN+rVV10": [12.9, "at once", "at once", "at once"], "rev-vdW-DF2": ["at once", "at once", "at once", "at once"], "optB88-vdW": [12.7, 13.0, "at once", "at once"], "HSE06-D3(BJ)": [12.8, "at once", "at once", "at once"], "ωB97M-V": [12.8, "at once", "at once", "at once"]}}, "log10_chance_that_a_colliding_molecule_reacts_before_it_leaves": {"r²SCAN+rVV10": [-8.7, -7.9, -7.2, -6.8], "rev-vdW-DF2": [-11.8, -10.4, -9.3, -8.6], "optB88-vdW": [-7.9, -7.2, -6.7, -6.3], "HSE06-D3(BJ)": [-9.1, -8.2, -7.5, -7.0], "ωB97M-V": [-9.4, -8.4, -7.7, -7.2], "spread": [3.9, 3.2, 2.6, 2.3]}, "log10_rate_per_site_per_second": {"r²SCAN+rVV10": [-4.5, -3.7, -3.1, -2.7], "rev-vdW-DF2": [-7.6, -6.2, -5.2, -4.5], "optB88-vdW": [-3.7, -3.1, -2.6, -2.2], "HSE06-D3(BJ)": [-4.9, -4.0, -3.4, -2.9], "ωB97M-V": [-5.2, -4.3, -3.6, -3.1], "spread": [3.9, 3.1, 2.6, 2.3]}}]}, "run_times": ["placing of the adsorbate's starts, by geometry alone: 3 s on 4 vCPUs (AMD EPYC).", "relaxations with a learned potential, and not DFT, 2 runs (118 atoms): 3 to 33 s each on one shared H100.", "anneals by molecular dynamics, and relaxations with a learned potential, and not DFT, 2 runs (116 to 118 atoms): 44 to 47 s each on one shared H100.", "search for poses with the learned potential PET-MAD-S 1.6.0 and D3 (118 atoms): 1,117 s on 16 vCPUs (Intel Xeon).", "r²SCAN+rVV10 relaxation, with the learned potential PET-MAD choosing the steps, 13 runs (105 to 118 atoms): 52 to 341 s each on 16 vCPUs (AMD EPYC, Intel Xeon).", "r²SCAN+rVV10 single point, with a search for lower electronic states, 11 runs (105 to 118 atoms): 54 to 415 s each on 16 vCPUs (AMD EPYC, Intel Xeon).", "r²SCAN+rVV10 relaxation of a molecule in the DFT code, with the learned potential PET-MAD choosing the steps, 2 runs (2 to 13 atoms): 26 to 85 s each on 8 vCPUs (AMD EPYC, Intel Xeon).", "r²SCAN+rVV10 single point of a molecule in the DFT code, with a search for lower electronic states, 2 runs (2 to 13 atoms): 33 to 46 s each on 8 vCPUs (AMD EPYC, Intel Xeon).", "search for the step's paths with the learned potential PET-MAD and D3(BJ) (118 atoms): 3,386 s on 16 vCPUs (Intel Xeon).", "first guesses at the step's saddles with the learned potential PET-MAD and D3(BJ) (118 atoms): 643 s on 16 vCPUs (AMD EPYC).", "searches for saddles and their ends with a learned potential, and not DFT, 3 runs (118 atoms): 24 to 212 s each on one shared H100.", "turning groups about their bonds, with no energies: 3 s on 4 vCPUs (AMD EPYC).", "checks of the proposed structures with the learned potential PET-MAD and D3(BJ) (118 atoms): 259 s on 8 vCPUs (AMD EPYC).", "r²SCAN+rVV10 search for saddles and their ends in the DFT code, with the learned potential PET-MAD choosing the steps (118 atoms): 4,115 s on 32 vCPUs (Intel Xeon).", "rev-vdW-DF2 single point of a molecule in the DFT code, with a search for lower electronic states, 2 runs (2 to 13 atoms): 25 to 29 s each on 8 vCPUs (AMD EPYC, Intel Xeon).", "optB88-vdW single point of a molecule in the DFT code, with a search for lower electronic states, 2 runs (2 to 13 atoms): 25 to 29 s each on 8 vCPUs (AMD EPYC, Intel Xeon).", "HSE06-D3(BJ) single point of a molecule in the DFT code, with a search for lower electronic states (13 atoms): 9 s on one H200.", "ωB97M-V single point of a molecule in the DFT code, with a search for lower electronic states (13 atoms): 17 s on one H200.", "HSE06-D3(BJ) single point of a molecule in the DFT code, with a search for lower electronic states (2 atoms): 13 s on 8 vCPUs (Intel Xeon).", "ωB97M-V single point of a molecule in the DFT code, with a search for lower electronic states (2 atoms): 67 s on 8 vCPUs (Intel Xeon).", "rev-vdW-DF2 single point, with a search for lower electronic states, 2 runs (105 to 118 atoms): 41 to 84 s each on 16 vCPUs (AMD EPYC).", "optB88-vdW single point, with a search for lower electronic states, 2 runs (105 to 118 atoms): 41 to 193 s each on 16 vCPUs (AMD EPYC, Intel Xeon).", "HSE06-D3(BJ) single point, with a search for lower electronic states, 2 runs (105 to 118 atoms): 223 to 759 s each on 16 vCPUs (AMD EPYC, Intel Xeon).", "ωB97M-V single point, with a search for lower electronic states, 2 runs (105 to 118 atoms): 1,128 to 2,713 s each on 16 vCPUs (Intel Xeon).", "rev-vdW-DF2 single points on 4 structures in the DFT code, with a search for lower electronic states (118 atoms): 209 s on 16 vCPUs (AMD EPYC).", "optB88-vdW single points on 4 structures in the DFT code, with a search for lower electronic states (118 atoms): 225 s on 16 vCPUs (AMD EPYC).", "HSE06-D3(BJ) single points on 4 structures in the DFT code, with a search for lower electronic states (118 atoms): 1,153 s on 16 vCPUs (AMD EPYC).", "ωB97M-V single points on 4 structures in the DFT code, with a search for lower electronic states (118 atoms): 12,316 s on 16 vCPUs (Intel Xeon).", "r²SCAN+rVV10 force constants by finite differences in the DFT code, 8 runs (105 to 118 atoms): 216 to 4,808 s each on 16 vCPUs (AMD EPYC, Intel Xeon).", "r²SCAN+rVV10 force constants by finite differences in the DFT code, 2 runs (2 to 13 atoms): 102 to 432 s each on 8 vCPUs (AMD EPYC, Intel Xeon)."]}